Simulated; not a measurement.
{"material": "amorphous SiO₂/largely crystalline HfO₂ with an oxide layer of 75% Dy and 25% Ce", "family": "dipole layers between amorphous silica and largely crystalline hafnia", "design": {"dopant": "Ce", "codopant": "Dy", "share": 75}, "added_cations_1e14_per_cm2": {"Ce": 1.81, "Dy": 5.44}, "method": "Learned potentials made this structure. NEP89 quenched the two films, and PET-MAD relaxed them, and then, with every mass set to 25 u, melted the middle of the stack at 5000 K, held it at 3200 K for 4.5 ps, cooled it to 1400 K in 9 ps and then to 100 K, and relaxed it. r²SCAN in our DFT code at 500 eV (PAW, Γ point, dipole correction) then relaxed it for up to 12 steps, towards 0.12 eV/Å. Atoms tagged 0 stayed where the potentials put them, and those tagged 2 moved as one body. The undoped stacks' and crystalline oxides' values were calculated beforehand in our DFT code, with the same PAW files. A threshold shift is the vacuum step of a blank, which is the same stack with a layer of HfO₂, less this stack's. The learned potential is poor for open 4f shells, so it melted Y in place of Dy, and only the DFT relaxation tells the two apart. There Dy is trivalent, with its 4f electrons held in the core, so their levels are left out of the gap.", "check_against_measurements": "This method missed its check: for six elements, differences between mean shifts were 0.32 V off, where 0.25 was allowed and predicting no change gives 0.44. That supports a large change's direction, and not its size. The other quantities are unchecked. No measured shift was compared for Ce. Measured with Dy alone, in other stacks: about −0.25 V from a 1 nm cap, of which an unknown share reached the interface (Van Elshocht et al., Journal of Vacuum Science and Technology B 27, 209, 2009).", "limits": "There is no silicon channel, gate metal or fixed charge, and the layer was put at the interface by hand. The potentials have no explicit long-range electrostatics. PET-MAD's energies favour large dipoles more than r²SCAN's do, so it probably exaggerates differences between layers. The slab's free faces can set its gap. The melt's height is fixed by an assumed volume for each oxide, which the added thickness mostly repeats.", "note": "This is one small glass. Its step scatters from glass to glass by 0.6 to 1.2 V, depending on the layer, so only the mean of many is a prediction. A state's shares are as our DFT code divides it among the atoms, and another division would give other shares.", "caution": "Some of these results are doubtful; see the notes after them.", "zero_of_the_shifts": "The blank only adds HfO₂ to HfO₂, which should shift nothing, yet its vacuum step lies 0.26 ± 0.05 V from that of the stack with no layer, for an unknown cause. So the zero of these shifts is unsure by about that much, and those from the blank were mostly more negative than the measured ones.", "threshold_shift_of_all_cells_V": {"mean": -0.515, "standard_error": 0.065, "cells": 123, "mean_from_the_stack_with_no_layer": -0.246}, "r2SCAN": {"vacuum_step_hafnia_less_silica_eV": -0.744, "slab_gap_eV": 1.289, "highest_filled_state_shares": {"O": 0.96, "Si": 0.0, "Hf": 0.04, "Dy": 0.0, "Ce": 0.0}, "lowest_empty_state_shares": {"O": 0.05, "Si": 0.0, "Hf": 0.0, "Dy": 0.0, "Ce": 0.95}, "threshold_shift_V": -1.097, "largest_force_left_eV_per_angstrom": 0.105, "dopants": {"Ce": {"effective_coordination_number": 5.04, "oxygen_bond_angstrom": 2.245, "share_of_its_oxygens_on_Si": 0.75, "share_of_its_oxygens_on_Hf": 0.33}, "Dy": {"effective_coordination_number": 5.48, "oxygen_bond_angstrom": 2.287, "share_of_its_oxygens_on_Si": 0.55, "share_of_its_oxygens_on_Hf": 0.55}}, "Si_O_Si_bridges": 36, "oxygens_on_one_Si": 24, "O_O_bonds": 0}, "structure_from_the_learned_potentials": {"cell_angstrom": [10.5, 10.5, 30.0], "elements": "O Si O Si O O Si Si O Si O Si O O O O Si O O O O Si Si O O O Si O O O O O Si O O O O Si O O O O Si O O Si Si Si O O O Si O O Si O O O O O O Si Si O O O O O Si Si Si Si O Hf O O Hf O O O Hf Hf O O O Hf O Hf O Hf O O Hf O O O O Hf O O O O O Hf Hf O O Hf Hf O O Hf Hf O Hf O O Hf O O O O O O O O Hf O Hf O Hf O O O O O O Hf O O O Hf Hf Hf Dy O Dy Dy O O Dy O Dy O Dy O O O O O O Ce O O Ce", "tags": "001110000111110001010111100110010101011101101011111100110110000000000011112222222112121111212222121111112121222222222121111222211122121211112111111111111111111111111", "positions_angstrom": [[10.264, 2.8, 5.68], [2.263, 7.018, 7.225], [3.155, 6.492, 16.678], [10.074, 7.181, 18.46], [3.06, 6.67, 11.339], [3.798, 2.827, 8.469], [10.419, 5.594, 7.72], [8.931, 3.667, 6.189], [3.517, 6.931, 6.222], [4.525, 2.506, 15.294], [2.252, 1.356, 10.228], [3.656, 2.215, 10.019], [8.127, 4.166, 11.712], [4.587, 8.617, 10.097], [2.628, 7.058, 8.805], [5.298, 7.05, 8.045], [6.586, 6.3, 8.638], [9.889, 5.658, 14.121], [7.691, 7.498, 8.703], [8.791, 6.46, 10.874], [1.378, 5.684, 7.041], [9.88, 9.433, 11.676], [7.192, 9.66, 12.776], [9.259, 2.472, 10.197], [0.356, 0.16, 11.241], [4.754, 1.205, 6.528], [3.985, 2.627, 6.865], [6.399, 9.858, 11.351], [7.502, 5.756, 15.925], [5.816, 10.239, 8.499], [1.142, 0.468, 6.31], [5.843, 6.932, 19.119], [9.658, 3.0, 8.75], [6.885, 8.399, 16.22], [2.437, 2.69, 6.317], [1.864, 9.243, 15.628], [10.167, 6.987, 8.496], [7.452, 5.59, 11.381], [4.705, 1.004, 10.354], [9.164, 8.072, 19.466], [7.506, 3.908, 5.403], [2.251, 9.059, 10.694], [5.387, 10.045, 10.092], [3.308, 9.922, 7.62], [0.415, 4.119, 11.622], [5.055, 7.336, 6.458], [1.525, 10.402, 10.176], [9.037, 7.475, 9.58], [6.438, 5.624, 10.088], [9.658, 2.363, 12.845], [9.349, 8.896, 10.213], [10.441, 4.546, 15.197], [1.452, 8.335, 6.716], [1.031, 9.946, 8.717], [3.174, 7.805, 10.197], [3.583, 3.33, 11.178], [5.306, 8.948, 6.234], [8.044, 1.325, 16.472], [6.418, 5.828, 12.573], [5.923, 6.235, 5.592], [10.247, 4.506, 8.902], [1.723, 9.815, 7.295], [6.281, 4.722, 6.164], [6.855, 5.044, 7.653], [4.933, 3.802, 6.236], [8.547, 2.899, 7.572], [9.44, 5.187, 6.499], [0.447, 2.175, 8.165], [0.943, 2.064, 6.596], [4.836, 10.209, 7.193], [0.704, 10.235, 15.1], [9.498, 3.334, 11.571], [6.088, 2.926, 15.414], [2.393, 10.169, 20.2], [0.598, 6.385, 24.534], [0.593, 8.826, 24.596], [9.348, 2.439, 24.173], [2.344, 6.434, 22.575], [4.094, 6.384, 24.532], [2.345, 1.186, 22.591], [2.344, 7.68, 24.164], [5.733, 4.901, 19.813], [4.35, 0.946, 15.794], [9.344, 9.159, 22.782], [7.496, 10.45, 20.951], [5.847, 2.438, 24.173], [2.391, 5.439, 13.565], [5.872, 1.078, 20.417], [2.627, 4.812, 19.056], [2.37, 6.242, 20.395], [5.842, 6.438, 22.575], [0.59, 10.108, 20.957], [0.597, 5.021, 23.057], [2.345, 3.904, 22.776], [7.596, 8.827, 24.597], [0.596, 3.583, 24.592], [5.562, 2.892, 19.926], [9.345, 7.682, 24.166], [9.366, 0.358, 18.667], [4.347, 10.304, 20.862], [7.488, 4.876, 20.832], [6.836, 0.184, 14.031], [2.75, 1.538, 19.483], [9.238, 4.411, 20.024], [4.095, 10.273, 23.073], [3.241, 8.144, 20.131], [9.348, 6.434, 22.578], [2.712, 4.872, 15.529], [7.596, 10.274, 23.076], [5.847, 3.909, 22.778], [7.596, 1.141, 24.55], [2.346, 2.436, 24.174], [0.595, 10.273, 23.074], [9.349, 3.904, 22.774], [7.599, 5.021, 23.055], [0.599, 1.139, 24.55], [4.093, 8.825, 24.594], [9.244, 9.836, 20.24], [4.096, 1.139, 24.549], [8.277, 3.38, 18.406], [4.126, 5.323, 20.957], [2.041, 9.822, 18.313], [0.864, 5.366, 16.246], [5.846, 9.163, 22.786], [7.599, 3.584, 24.588], [5.846, 1.19, 22.591], [5.844, 7.681, 24.164], [9.704, 9.648, 14.863], [2.041, 8.041, 17.201], [1.2, 0.648, 13.873], [4.095, 5.02, 23.057], [2.344, 9.159, 22.782], [3.539, 3.22, 16.426], [9.346, 1.185, 22.592], [5.848, 4.712, 17.8], [7.594, 6.386, 24.528], [4.278, 8.623, 17.468], [1.675, 3.221, 19.63], [0.695, 4.963, 20.842], [9.295, 3.526, 15.843], [4.095, 3.582, 24.59], [9.686, 2.022, 17.721], [5.005, 8.653, 19.26], [7.315, 3.967, 16.631], [2.488, 1.217, 17.116], [5.927, 10.458, 18.721], [6.256, 10.389, 16.398], [1.75, 2.477, 12.835], [10.335, 7.807, 16.99], [1.102, 2.806, 17.792], [0.775, 6.205, 12.362], [3.806, 2.933, 13.893], [8.611, 7.56, 15.045], [8.682, 10.282, 12.387], [5.502, 6.692, 16.61], [4.631, 5.498, 14.794], [7.416, 8.192, 13.321], [9.508, 5.685, 18.576], [1.1, 3.519, 14.631], [0.407, 0.884, 16.286], [10.223, 2.678, 19.874], [8.822, 1.26, 14.446], [10.5, 8.219, 12.499], [1.144, 7.221, 19.001], [4.377, 5.152, 12.693]]}, "structure_after_r2SCAN": {"cell_angstrom": [10.5, 10.5, 30.0], "elements": "O Si O Si O O Si Si O Si O Si O O O O Si O O O O Si Si O O O Si O O O O O Si O O O O Si O O O O Si O O Si Si Si O O O Si O O Si O O O O O O Si Si O O O O O Si Si Si Si O Hf O O Hf O O O Hf Hf O O O Hf O Hf O Hf O O Hf O O O O Hf O O O O O Hf Hf O O Hf Hf O O Hf Hf O Hf O O Hf O O O O O O O O Hf O Hf O Hf O O O O O O Hf O O O Hf Hf Hf Dy O Dy Dy O O Dy O Dy O Dy O O O O O O Ce O O Ce", "tags": "001110000111110001010111100110010101011101101011111100110110000000000011112222222112121111212222121111112121222222222121111222211122121211112111111111111111111111111", "positions_angstrom": [[10.264, 2.8, 5.68], [2.263, 7.018, 7.225], [3.094, 6.564, 16.558], [9.943, 7.223, 18.272], [3.069, 6.668, 11.319], [3.798, 2.827, 8.469], [10.419, 5.594, 7.72], [8.931, 3.667, 6.189], [3.517, 6.931, 6.222], [4.47, 2.516, 15.167], [2.235, 1.351, 10.229], [3.63, 2.224, 10.004], [8.103, 4.162, 11.706], [4.549, 8.638, 10.067], [2.628, 7.058, 8.805], [5.298, 7.05, 8.045], [6.586, 6.3, 8.638], [9.856, 5.653, 14.013], [7.691, 7.498, 8.703], [8.786, 6.454, 10.867], [1.378, 5.684, 7.041], [9.842, 9.455, 11.655], [7.16, 9.661, 12.7], [9.242, 2.475, 10.189], [0.327, 0.172, 11.222], [4.754, 1.205, 6.528], [3.985, 2.627, 6.865], [6.371, 9.863, 11.294], [7.454, 5.782, 15.803], [5.816, 10.239, 8.499], [1.142, 0.468, 6.31], [5.726, 6.975, 18.929], [9.658, 3.0, 8.75], [6.837, 8.41, 16.059], [2.437, 2.69, 6.317], [1.752, 9.237, 15.483], [10.167, 6.987, 8.496], [7.44, 5.595, 11.384], [4.683, 1.021, 10.343], [9.002, 8.116, 19.247], [7.506, 3.908, 5.403], [2.217, 9.047, 10.708], [5.35, 10.06, 10.067], [3.308, 9.922, 7.62], [0.389, 4.144, 11.584], [5.055, 7.336, 6.458], [1.506, 10.397, 10.179], [9.034, 7.473, 9.575], [6.432, 5.628, 10.088], [9.673, 2.363, 12.813], [9.335, 8.898, 10.196], [10.391, 4.541, 15.095], [1.452, 8.335, 6.716], [1.031, 9.946, 8.717], [3.153, 7.812, 10.19], [3.536, 3.36, 11.132], [5.306, 8.948, 6.234], [7.947, 1.33, 16.369], [6.402, 5.837, 12.571], [5.923, 6.235, 5.592], [10.247, 4.506, 8.902], [1.723, 9.815, 7.295], [6.281, 4.722, 6.164], [6.855, 5.044, 7.653], [4.933, 3.802, 6.236], [8.547, 2.899, 7.572], [9.44, 5.187, 6.499], [0.447, 2.175, 8.165], [0.943, 2.064, 6.596], [4.836, 10.209, 7.193], [0.641, 10.276, 14.946], [9.481, 3.345, 11.555], [6.041, 2.912, 15.264], [2.294, 10.207, 20.027], [0.491, 6.428, 24.328], [0.486, 8.87, 24.39], [9.241, 2.482, 23.967], [2.237, 6.477, 22.369], [3.986, 6.427, 24.326], [2.238, 1.23, 22.385], [2.237, 7.723, 23.958], [5.64, 4.954, 19.651], [4.268, 0.956, 15.639], [9.237, 9.202, 22.576], [7.395, 10.51, 20.753], [5.74, 2.482, 23.967], [2.357, 5.505, 13.544], [5.763, 1.125, 20.232], [2.52, 4.881, 18.827], [2.259, 6.287, 20.193], [5.734, 6.481, 22.369], [0.487, 10.129, 20.761], [0.49, 5.064, 22.851], [2.238, 3.948, 22.57], [7.489, 8.87, 24.391], [0.488, 3.626, 24.386], [5.498, 2.946, 19.75], [9.238, 7.726, 23.96], [9.328, 0.384, 18.525], [4.25, 10.33, 20.667], [7.4, 4.926, 20.646], [6.756, 0.167, 13.948], [2.673, 1.577, 19.307], [9.15, 4.445, 19.854], [3.988, 10.316, 22.867], [3.13, 8.178, 19.895], [9.241, 6.478, 22.372], [2.638, 4.903, 15.495], [7.489, 10.318, 22.87], [5.74, 3.952, 22.572], [7.489, 1.184, 24.344], [2.239, 2.48, 23.968], [0.488, 10.316, 22.868], [9.242, 3.948, 22.568], [7.492, 5.064, 22.849], [0.492, 1.183, 24.344], [3.986, 8.868, 24.388], [9.135, 9.847, 20.077], [3.989, 1.182, 24.343], [8.208, 3.41, 18.248], [4.004, 5.341, 20.757], [1.963, 9.87, 18.14], [0.768, 5.36, 16.183], [5.739, 9.206, 22.58], [7.492, 3.627, 24.382], [5.739, 1.234, 22.385], [5.737, 7.724, 23.958], [9.629, 9.72, 14.71], [1.947, 8.09, 17.07], [1.258, 0.656, 13.761], [3.988, 5.064, 22.851], [2.237, 9.202, 22.577], [3.504, 3.226, 16.313], [9.239, 1.229, 22.386], [5.775, 4.744, 17.642], [7.486, 6.429, 24.322], [4.236, 8.718, 17.275], [1.609, 3.272, 19.427], [0.605, 5.006, 20.642], [9.222, 3.512, 15.692], [3.988, 3.625, 24.384], [9.63, 2.054, 17.596], [4.91, 8.706, 19.082], [7.232, 4.002, 16.494], [2.417, 1.233, 16.945], [5.846, 10.502, 18.545], [6.133, 10.372, 16.279], [1.723, 2.498, 12.744], [10.215, 7.831, 16.798], [1.046, 2.832, 17.604], [0.746, 6.232, 12.32], [3.755, 2.952, 13.772], [8.577, 7.561, 14.952], [8.63, 10.327, 12.316], [5.452, 6.729, 16.495], [4.592, 5.458, 14.75], [7.424, 8.189, 13.196], [9.394, 5.724, 18.417], [1.077, 3.54, 14.55], [0.321, 0.92, 16.125], [10.168, 2.717, 19.682], [8.696, 1.281, 14.38], [10.457, 8.25, 12.496], [0.998, 7.287, 18.839], [4.344, 5.147, 12.66]]}, "notes_on_the_results": {"known_limit": "Where our DFT code holds a lanthanide's 4f shell in the core, it uses pslibrary's PAW files with an added f projector. That projector was set by agreement with VASP, so a repeat in VASP isn't wholly independent. "}, "run_times": ["melt and quench of 2 cells with the learned potential PET-MAD, 64 runs (165 atoms): 2,135 to 6,013 s each on 4 vCPUs (AMD EPYC, Intel Xeon).", "r²SCAN relaxation in our DFT code, 128 runs (165 atoms): 300 to 4,334 s each on 16 vCPUs (AMD EPYC, Intel Xeon).", "HSE06 single point in our DFT code, 4 runs (165 atoms): 596 to 1,143 s each on 16 vCPUs (AMD EPYC, Intel Xeon)."]}